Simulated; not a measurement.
{"formula": "Ti2Fe2Co2InAl", "space_group": "P-4m2", "property": "magnetic ordering temperature, exchange couplings and magnons", "method": {"name": "r²SCAN linear response, with a classical Monte Carlo", "program": "The DFT code and UppASD 6.0.2"}, "notes": ["The spins are turned slightly, with all the electrons free to relax, and the energy is mapped on E = −Σ J e·e over pairs of unit vectors, so a positive J favours parallel spins.", "The Curie–Weiss temperature is much rougher than an ordering temperature, and can have the wrong sign where couplings compete.", "A coupling's neighbours are the number of such pairs that an atom of its first site has, on average.", "The remaining notes are on the crystal's structure and ground state.", "r²SCAN puts the magnetic metals Cr, Fe and Co too low in energy beside many of their compounds, so one that has been made can seem unstable, most of all where that element is among its competing phases.", "r²SCAN can give a metal moments that are too large, or that the real one lacks, and can choose the wrong order."], "caution": "Some of these results are doubtful; see the notes after them.", "values": {"neel_temperature_K": 694, "mean_field_temperature_K": 843, "curie_weiss_temperature_K": -30, "model_keeps_the_order": true, "magnon_bandwidth_meV": 647, "fastest_magnon_speed_km_per_s": 95, "slowest_magnon_speed_km_per_s": 73, "mean_spins_with_what_they_induce_μB": {"Fe": 1.54, "Co": 0.71}, "chief_couplings": [{"pair": "Fe–Co", "distance_Å": 2.79, "neighbours": 1, "spins": "opposed", "J_meV": 6.9}, {"pair": "Fe–Co", "distance_Å": 3.02, "neighbours": 4, "spins": "parallel", "J_meV": 26.7}, {"pair": "Fe–Co", "distance_Å": 3.1, "neighbours": 1, "spins": "opposed", "J_meV": 3.5}, {"pair": "Fe–Co", "distance_Å": 5.28, "neighbours": 2, "spins": "opposed", "J_meV": -7.4}, {"pair": "Fe–Co", "distance_Å": 5.28, "neighbours": 2, "spins": "opposed", "J_meV": -1.2}, {"pair": "Co–Co", "distance_Å": 4.1, "neighbours": 4, "spins": "opposed", "J_meV": -8.3}, {"pair": "Co–Co", "distance_Å": 4.35, "neighbours": 4, "spins": "opposed", "J_meV": -6.8}, {"pair": "Fe–Fe", "distance_Å": 4.13, "neighbours": 4, "spins": "opposed", "J_meV": -11.9}, {"pair": "Fe–Fe", "distance_Å": 4.27, "neighbours": 2, "spins": "parallel", "J_meV": 5.4}, {"pair": "Fe–Fe", "distance_Å": 4.27, "neighbours": 2, "spins": "parallel", "J_meV": -3.6}, {"pair": "Fe–Fe", "distance_Å": 4.32, "neighbours": 4, "spins": "opposed", "J_meV": -14.9}]}, "structure": {"cell": {"a": 4.275, "c": 5.888}, "sites": [["Ti", "1a", 0, 0, 0], ["Ti", "1c", 0.5, 0.5, 0.5], ["Fe", "2g", 0, 0.5, 0.2616], ["Co", "2g", 0, 0.5, 0.735], ["In", "1b", 0.5, 0.5, 0], ["Al", "1d", 0, 0, 0.5]], "relaxed_in": "r²SCAN", "starting_structure": "a calculated one from the Open Quantum Materials Database"}, "ground_state": {"method": "r²SCAN", "program": "dft", "energy_above_hull_meV_per_atom": 140, "magnetic_order": "antiferromagnetic"}, "notes_on_the_results": {"notes": ["In this calculation it is a metal.", "All of one atom's couplings add up to: Fe +250, Co +174 meV. In such a sum each counts as positive where it favours this order. The model fades them out between 12 and 24 Å, and each sum is of the faded ones, though the chief couplings are given whole. In the model, parallel spins lie 96 meV per spin above this order, with the structure held.", "In the model this order is stable against every small turn, so no spiral, canting or other order lies lower.", "Pairs with the small moments of Co carry 71% of the couplings. Such moments change their size as they turn, which the model leaves out, so the temperatures are rough.", "The magnons are from linear spin-wave theory without anisotropy. The higher magnons would be broadened by the electrons' spin flips.", "The response is on a k-mesh of 864 points, with a smearing of 0.1 eV.", "A metal's distant couplings converge slowly. In our test on 142 metals of up to 16 atoms, by the force theorem, a k-mesh 1.5 times as fine, with the couplings faded out by 36 Å, changed the mean-field temperature by a median 1%. It changed those stiffnesses and magnon speeds that we would give as values by a median 3%, and one in ten by over 14%, and it reversed the order's stability against small turns in 9 of the metals."]}, "run_times": {"this_property": ["r²SCAN single point (8 atoms, 150 k-points, spin-polarised, light settings): 15 s on 4 vCPUs (AMD EPYC).", "r²SCAN single point with exchange couplings (8 atoms, 864 k-points, spin-polarised): 25 min on 8 vCPUs (Intel Xeon).", "UppASD, classical Heisenberg Monte Carlo temperature scan with the model's ground state and spin waves (4 spins and 4,264 couplings per cell, supercells of some thousands of spins): 6.7 min on 4 vCPUs (AMD EPYC).", "Together these used 3.8 vCPU-hours."]}}